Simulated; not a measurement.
{"material": "amorphous As₁₈In₉Ge₈Se₆₅", "family": "selector and phase-change alloys", "design": {"base": "Se", "second": "In", "second_percent": 9, "third": "Ge", "third_percent": 8, "fourth": "As", "fourth_percent": 18}, "nominal_atomic_percent": {"As": 18.0, "Ge": 8.0, "In": 9.0, "Se": 65.0}, "method": "One cell of this glass, which learned potentials quenched from the melt and DFT then relaxed. One cell's values scatter about the glass's. The melts were cooled under a load, which was chosen to bring six trial glasses near their measured densities. So fast a quench leaves more disorder than a real glass has, and the composition may really crystallise or unmix. VASP then calculated the cells in r²SCAN+rVV10 at one k-point, without spin. A cell counts as relaxed if no force is over 0.15 eV/Å. A learned potential proposes how the ions follow a strain or a field, and directions in which it slides are pinned. That can leave one cell's modulus a fifth too high. The moduli are Voigt's averages, an upper bound. Neighbours are counted within 0.4 Å of the sum of their covalent radii but not across four-membered rings, and their means are over the atoms. The mean bond length averages each kind of bond's median. The formation energy is from the elements' crystals and molecules, whose runs had their own cutoff and k-meshes, with no correction. The electrons' responses are plain r²SCAN's. The spectrum is of independent electrons on a finer mesh, with the empty bands raised by HSE06's shift. Tauc's line is fitted where α is 100,000 to 400,000 per cm. The index is at 1550 nm, from that spectrum alone. The index leaves out the defects' absorption, below the Tauc gap or under 0.25 eV in r²SCAN. A nearly gapless cell's index can be a fifth from the others'.", "check_against_measurements": {"summary": "Against measurements on chalcogenide films and glasses, this method's mean error, and its root-mean-square error in a change, were: density 3% low and 4% (32 cases, and 1 with no value); Young's modulus 14% low and 20% (32 cases); index 7% high and 11% (18 cases); dielectric constant κ 4% high and 24% (8 cases, and 2 with no value); Tauc gap 22% low and 29% (27 cases). Over amorphous materials of all sorts, they were 1% high and 2% for 50 bond lengths, and 1% high and 13% for 53 coordination numbers. Between like materials the Tauc gap did no better than predicting no change. There were too few cases to judge dielectric constant κ. No formation energy or thermal conductivity was compared.", "properties": {"density": {"bar": "met", "least_change_taken_as_resolved": "10%"}, "Young's modulus": {"bar": "missed, with an error in a change of 20%, against a bar of 13% and 44% for predicting no change", "least_change_taken_as_resolved": "22%"}, "refractive index": {"bar": "missed, with an error in a change of 11%, against a bar of 3.5% and 22% for predicting no change", "least_change_taken_as_resolved": "13%"}, "mean bond length": {"bar": "missed, with an error in a change of 2.7% among films, against a bar of 2% and 22% for predicting no change", "least_change_taken_as_resolved": "4%"}, "mean coordination number": {"bar": "missed, with an error in a change of 13% (15% among films), against a bar of 10% and 69% for predicting no change", "least_change_taken_as_resolved": "17%"}}, "failed": {"Tauc gap, between like materials": "an error in a change of 29%, against a bar of 9% and 24% for predicting no change"}}, "atoms_in_the_cell": {"As": 17, "Ge": 8, "In": 9, "Se": 63}, "density_g_per_cm3": 4.599, "youngs_modulus_gpa": 16.63, "mean_coordination": 2.907, "mean_bond_length_angstrom": 2.525, "formation_energy_ev_per_atom": -0.199, "bulk_modulus_gpa": 13.017, "shear_modulus_gpa": 6.46, "failures": [], "structure_from_the_learned_potential": {"cubic_cell_side_angstrom": 14.236, "positions_angstrom": {"As": [[0.928, 0.94, 8.707], [4.996, 4.375, 13.458], [10.427, 7.476, 11.589], [2.388, 10.605, 10.179], [1.672, 5.894, 13.867], [0.64, 7.912, 8.29], [9.213, 13.975, 3.808], [3.001, 0.369, 13.33], [10.838, 3.177, 4.979], [7.209, 12.539, 6.258], [12.866, 10.717, 8.872], [11.091, 1.618, 12.284], [0.847, 11.16, 2.789], [9.658, 13.054, 10.886], [13.277, 8.584, 4.933], [6.17, 7.793, 0.85], [1.325, 0.857, 5.132]], "Ge": [[3.411, 3.702, 4.552], [5.343, 6.086, 4.239], [9.338, 10.349, 8.511], [8.883, 5.574, 13.722], [3.723, 2.649, 10.838], [11.87, 2.155, 8.05], [6.809, 7.091, 7.548], [2.904, 0.908, 2.189]], "In": [[12.456, 4.919, 13.624], [13.694, 8.133, 1.393], [11.576, 11.127, 2.76], [14.147, 8.51, 11.924], [4.877, 5.889, 9.837], [7.312, 10.689, 12.989], [10.808, 2.585, 1.605], [7.632, 10.466, 2.558], [9.065, 13.562, 0.336]], "Se": [[7.571, 11.938, 8.575], [8.271, 7.603, 12.612], [10.532, 5.456, 1.169], [9.0, 2.471, 3.563], [5.663, 10.759, 6.065], [11.052, 13.943, 2.185], [4.704, 6.485, 12.375], [11.65, 1.079, 5.989], [0.133, 5.654, 11.951], [5.909, 2.984, 11.716], [3.881, 10.608, 12.049], [7.344, 13.863, 2.329], [2.939, 4.228, 9.322], [3.099, 13.794, 4.107], [12.586, 3.318, 3.373], [2.085, 3.112, 2.657], [1.934, 13.746, 10.376], [9.357, 10.908, 0.442], [13.504, 10.911, 0.922], [2.693, 2.404, 6.389], [7.037, 4.574, 0.561], [0.58, 10.189, 7.461], [5.531, 10.183, 0.666], [5.705, 3.724, 3.929], [11.866, 8.425, 13.322], [0.004, 5.498, 1.391], [2.145, 2.508, 12.6], [12.154, 5.738, 6.848], [10.118, 10.665, 10.804], [4.745, 0.936, 0.72], [8.861, 8.029, 8.527], [7.188, 1.811, 6.697], [4.039, 0.443, 9.922], [8.065, 7.873, 2.264], [13.793, 6.205, 5.188], [12.726, 8.313, 9.407], [3.298, 5.898, 5.454], [1.067, 13.535, 6.97], [13.541, 11.925, 4.388], [1.273, 14.204, 0.746], [13.156, 4.217, 8.322], [12.802, 2.255, 13.838], [4.374, 7.19, 2.366], [7.25, 7.139, 5.205], [5.658, 0.083, 6.777], [4.754, 7.97, 8.215], [9.47, 11.308, 4.276], [10.305, 4.985, 11.789], [0.525, 11.098, 11.591], [5.329, 10.905, 3.75], [12.897, 0.638, 9.562], [11.214, 10.849, 7.099], [8.297, 1.311, 8.792], [1.65, 8.298, 14.042], [7.071, 5.079, 8.718], [1.083, 8.755, 3.635], [11.354, 13.443, 12.622], [2.1, 8.124, 10.221], [11.653, 8.355, 3.113], [9.201, 1.993, 13.751], [9.818, 3.043, 8.897], [5.878, 9.807, 11.013], [7.628, 13.27, 12.214]]}}, "structure_relaxed_by_dft": {"cubic_cell_side_angstrom": 14.16, "positions_angstrom": {"As": [[0.92, 0.898, 8.721], [4.945, 4.268, 13.37], [10.301, 7.417, 11.46], [2.415, 10.526, 10.129], [1.721, 5.787, 13.823], [0.763, 7.747, 8.258], [9.211, 13.818, 3.897], [3.154, 0.262, 13.183], [10.581, 3.236, 5.031], [7.047, 12.624, 6.103], [12.89, 10.574, 8.784], [11.065, 1.622, 12.274], [0.829, 11.137, 2.818], [9.699, 13.018, 10.864], [13.195, 8.609, 4.99], [6.106, 7.822, 0.768], [1.151, 0.745, 5.05]], "Ge": [[3.219, 3.637, 4.45], [5.199, 6.046, 4.14], [9.304, 10.418, 8.358], [8.791, 5.684, 13.803], [3.814, 2.55, 10.672], [11.896, 2.301, 8.139], [6.685, 7.107, 7.414], [2.885, 0.739, 2.159]], "In": [[12.33, 5.097, 13.628], [13.755, 8.101, 1.522], [11.403, 10.968, 2.68], [14.08, 8.385, 11.859], [4.808, 5.874, 9.745], [7.412, 10.518, 12.859], [10.753, 2.572, 1.628], [7.455, 10.592, 2.592], [9.103, 13.463, 0.354]], "Se": [[7.683, 12.163, 8.404], [8.117, 7.611, 12.482], [10.403, 5.418, 1.35], [8.87, 2.324, 3.507], [5.488, 10.834, 6.163], [11.063, 13.837, 2.247], [4.507, 6.371, 12.309], [11.664, 1.262, 6.053], [0.187, 5.535, 11.904], [5.974, 2.981, 11.602], [3.965, 10.565, 11.952], [7.33, 13.568, 2.388], [2.98, 4.112, 9.163], [3.016, 13.606, 4.127], [12.342, 3.58, 3.466], [1.933, 2.904, 2.551], [1.953, 13.639, 10.382], [9.433, 10.828, 0.464], [13.443, 10.792, 0.917], [2.428, 2.387, 6.291], [6.943, 4.612, 0.611], [0.674, 10.005, 7.354], [5.553, 10.259, 0.612], [5.534, 3.669, 3.888], [11.786, 8.164, 13.247], [0.009, 5.459, 1.447], [2.259, 2.416, 12.462], [12.041, 5.601, 6.719], [10.09, 10.615, 10.681], [4.794, 0.8, 0.764], [8.748, 8.115, 8.351], [7.536, 1.886, 6.608], [4.047, 0.333, 9.714], [7.974, 7.939, 2.185], [13.814, 6.244, 5.28], [12.727, 8.133, 9.329], [3.108, 5.861, 5.304], [0.957, 13.414, 6.988], [13.39, 11.824, 4.375], [1.377, 13.934, 0.589], [13.173, 4.371, 8.381], [12.73, 2.36, 13.833], [4.276, 7.12, 2.223], [7.099, 7.17, 5.071], [5.733, 0.46, 6.636], [4.599, 7.922, 8.085], [9.378, 11.146, 4.35], [10.136, 4.974, 11.841], [0.561, 10.992, 11.586], [5.103, 10.685, 3.86], [12.83, 0.713, 9.638], [11.26, 10.817, 7.01], [8.409, 1.466, 8.824], [1.684, 8.207, 13.974], [7.042, 5.137, 8.639], [1.129, 8.747, 3.73], [11.382, 13.368, 12.626], [2.142, 8.039, 10.24], [11.608, 8.245, 3.112], [9.118, 1.964, 13.698], [9.868, 3.258, 8.906], [5.919, 9.774, 10.836], [7.643, 13.153, 12.158]]}}, "run_times": ["melt and quench on a learned NEP in LAMMPS, and an anneal on PET-MAD-S 1.6, 6 runs (97 to 103 atoms): 1,026 to 1,199 s each on 4 vCPUs (AMD EPYC).", "r²SCAN+rVV10 relaxation in VASP, 6 runs (97 to 103 atoms): 315 to 1,261 s each on 16 vCPUs (AMD EPYC, Intel Xeon).", "r²SCAN response to a field in VASP (97 atoms): 1,628 s on 16 vCPUs (Intel Xeon).", "r²SCAN+rVV10 force constants in VASP (97 atoms): 518 s on 16 vCPUs (Intel Xeon).", "r²SCAN+rVV10 elastic constants in VASP, 6 runs (97 to 103 atoms): 1,010 to 1,778 s each on 16 vCPUs (AMD EPYC).", "HSE06 levels in VASP, 4 runs (97 to 103 atoms): 162 to 2,013 s each on 16 vCPUs (AMD EPYC, Intel Xeon).", "r²SCAN optical spectrum in VASP, 4 runs (97 to 103 atoms): 424 to 769 s each on 16 vCPUs (AMD EPYC, Intel Xeon).", "r²SCAN response to a field in VASP, with no result, 3 runs: 81 to 103 s each on 16 vCPUs (AMD EPYC, Intel Xeon)."]}